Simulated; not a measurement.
{"formula": "Na2H2Te", "space_group": "C2/c", "property": "relaxed structure and formation energy", "method": {"name": "r²SCAN", "program": "dft", "known_error": "On compounds other than oxides and halides in our tests, it missed measured formation enthalpies by 0.06 eV per atom and volumes by 1.6% on average. Its competing phases and elements may have used any of our builds. Put on one zero, their energies agreed within 0.13 meV per atom in nine of ten, but about one magnetic run in fifty ended in another state."}, "notes": ["A learned potential took the relaxation's first steps, and DFT finished it. No distortion of lower symmetry was looked for, except any that an order of spins or orbitals brings, so the crystal may be unstable against one.", "The values with spin–orbit coupling rest on a further run, with no atom moved. All the others leave it out.", "The hull is built from a list of measured and predicted phases of these elements, in the same method. Most of those were relaxed by a learned potential and then loosely by DFT, which in a few left the potential's cell as it was.", "The formation energy leaves out zero-point energy, which matters with so much hydrogen.", "The formation energy is relative to bcc Na, H₂ molecules and trigonal Te.", "Our list of phases has no other structure of this formula, so none was compared.", "The gap in r²SCAN is typically 20 to 30% too narrow, by our tests.", "With spin–orbit coupling a gap in r²SCAN is usually too narrow, so it needn't be nearer the real one than the gap without."], "structure": {"cell": {"a": 9.122, "b": 5.184, "c": 9.042, "beta": 110.47}, "sites": [["Na", "8f", 0.1262, 0.2382, 0.1262], ["H", "8f", 0.2212, 0.3004, 0.4779], ["Te", "4e", 0, 0.735, 0.25]], "relaxed_in": "r²SCAN", "before_relaxation": {"source": "a calculated one from the Alexandria database", "space_group": "C2/c", "cell": {"a": 9.15, "b": 5.188, "c": 9.041, "beta": 110.59}, "sites": [["Na", "8f", 0.1269, 0.2362, 0.1272], ["H", "8f", 0.2198, 0.3006, 0.479], ["Te", "4e", 0, 0.7327, 0.25]]}}, "values": {"formation_energy_eV_per_atom": -0.653, "energy_above_hull_meV_per_atom": 23, "cohesive_energy_eV_per_atom": 2.47, "band_gap_eV": 3.45, "gap_is_direct": false, "least_direct_gap_eV": 3.52, "density_g_per_cm3": 2.91, "volume_Å3_per_atom": 20.03, "magnetic_order": "none", "formation_energy_with_spin_orbit_eV_per_atom": -0.65, "band_gap_with_spin_orbit_eV": 3.24, "least_direct_gap_with_spin_orbit_eV": 3.31, "dimensions_of_bonding": 3, "is_polar": false, "nearest_neighbours_Å": {"H–H": 0.75, "Na–H": 2.98, "Na–Te": 3.18}, "neighbours": {"Na": "4 H (1 at 2.98, 1 at 2.99 and 2 at 3.01 Å) and 4 Te at 3.18 to 3.21 Å", "H": "1 H at 0.75 Å and 4 Na (1 at 2.98, 1 at 2.99 and 2 at 3.01 Å)", "Te": "8 Na at 3.18 to 3.21 Å"}, "shortest_distances_of_other_pairs_Å": {"Na–Na": 3.6}, "lowest_mixture_of_other_formulas": [{"formula": "Na2Te", "space_group": "Fm-3m", "share_of_atoms": 0.6, "formation_energy_eV_per_atom": -1.128, "structure_is_from": "the Materials Project"}, {"formula": "H2", "share_of_atoms": 0.4}], "energy_above_that_mixture_meV_per_atom": 23}, "notes_on_the_results": {"notes": ["Through its 4 H and 4 Te, Na shares faces with 5 Na, edges with 5 Na, and corners with 12 Na.", "No moments survive from a start with parallel spins.", "The band gap is indirect, from Γ to the zone-boundary point k = (1, 0, 0). The least direct gap lies at Γ. Here k is in the reciprocal axes of the conventional cell."]}, "run_times": {"relaxation_and_ground_state": ["The learned potential PET-MAD, first guess at the structure, which DFT may not use (10 atoms): 9 s on 4 vCPUs (AMD EPYC).", "r²SCAN single point, 2 runs (10 atoms): 7 s (32 k-points) and 11 s (64 k-points, spin-polarised) on 4 vCPUs (Intel Xeon).", "r²SCAN relaxation (10 atoms, 64 k-points, 6 steps): 11 s on 4 vCPUs (AMD EPYC).", "r²SCAN relaxation (10 atoms, 192 k-points, 2 steps): 7 s on 16 vCPUs (Intel Xeon).", "r²SCAN single point with band energies, 2 runs (10 atoms, 64 k-points): 10 s (bands at 40 k-points) and 13 s (bands at 78 k-points) on 4 vCPUs (Intel Xeon).", "r²SCAN+SOC single point with band energies, 2 runs (10 atoms, 32 k-points): 6 s (with a search for the band edges over many further k-points) and 8 s (bands at 10 k-points) on 16 vCPUs (Intel Xeon).", "Together these used 9.7 vCPU-minutes."]}}